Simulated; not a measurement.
{"formula": "Mg2Si", "space_group": "Fm-3m", "property": "the optical frequencies, with the atoms that move in each", "method": {"name": "lattice dynamics at Γ, starting from the crystal as relaxed in RPBE", "program": "our DFT code", "run_in": "RPBE", "as_run": ["Our DFT code calculated the vibrations at Γ by perturbation theory in RPBE, for the relaxed crystal."], "in_general": "The harmonic frequencies at the zone centre of the primitive cell are calculated in the ground state's own method and magnetic order, for a metal or an insulator. They leave out the longitudinal shift, anharmonicity and the rest of the zone, so they can't show that a crystal is stable. Against 15 or more crystals' measurements, r²SCAN's and HSE06's highest frequency was typically 2 or 3% off, more if soft. Our DFT code gives the force constants, or VASP the forces on displaced atoms, from which our own scripts take them. The scripts impose the crystal's symmetry and the acoustic sum rule, and find the modes."}, "notes": ["Our DFT code calculated the vibrations at Γ by perturbation theory in RPBE, for the relaxed crystal."], "values": {"lowest_optical_vibration_at_Γ_in_cm⁻¹": 252, "highest_vibration_at_Γ_without_the_longitudinal_shift_in_cm⁻¹": 265}, "structure": {"cell": {"a": 6.419}, "sites": [["Mg", "8c", 0.25, 0.25, 0.25], ["Si", "4a", 0, 0, 0]], "relaxed_in": "RPBE", "starting_structure": "a measured one from the Crystallography Open Database"}, "notes_on_the_results": {"notes": ["Optical vibrations at Γ in cm⁻¹, each with the element that has the largest share of its kinetic energy: 252 (×3, 100% Mg), 265 (×3, 63% Si). In a polar crystal these are the transverse frequencies.", "Each element's frequency in cm⁻¹, if one of its atoms moved in every primitive cell, all in step, with the other atoms held, as a root mean square over sites and directions: Mg 211 and Si 211. The root mean square of all the frequencies at Γ, with the three acoustic ones as zero, is 211 cm⁻¹."]}, "run_times": {"this_calculation": ["Our DFT code, RPBE DFPT Γ-point phonons with their ground state (3 atoms, 6×6×6 k-mesh): 23 s on 4 vCPUs (Intel Xeon)."]}}